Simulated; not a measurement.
{"formula": "Mg2Ir3Sn", "space_group": "Cmmm", "property": "Bader charges", "method": {"name": "r²SCAN, with Bader's analysis of the density", "program": "our DFT code", "known_error": "In our tests on over 100 crystals, our DFT code's and VASP's mean charges of an element differed by 0.01 e in the median, and by about 0.3 e at most, in perchlorates, where our DFT code's match a calculation with all the electrons."}, "notes": ["Sites are numbered by element in the order of the structure's list, and are given only where an element's atoms differ by 0.05 e or more.", "A Bader charge is not an oxidation state: in a salt it's usually smaller, and in an alloy it also counts how the atoms share the space.", "Our own script averages the atoms' charges, and gives any maximum of the density on a bond between two like atoms of a non-metal or metalloid to those atoms.", "Electrons between the atoms, as in an electride, count as an atom's unless the density has a maximum there.", "The values leave out spin–orbit coupling."], "structure": {"cell": {"a": 4.422, "b": 13.228, "c": 3.158}, "sites": [["Mg", "4i", 0, 0.3298, 0], ["Ir", "2c", 0.5, 0, 0.5], ["Ir", "4j", 0, 0.1654, 0.5], ["Sn", "2a", 0, 0, 0]], "relaxed_in": "r²SCAN", "starting_structure": "a calculated one from the Alexandria database"}, "values": {"mean_charges_e": {"Mg": 1.63, "Ir": -1.41, "Sn": 0.97}, "charges_of_unlike_sites_e": {"Ir1": -1.24, "Ir2": -1.5}, "mean_basin_volumes_Å3": {"Mg": 4.9, "Ir": 23.0, "Sn": 13.7}}, "ground_state": {"method": "r²SCAN", "program": "our DFT code", "energy_above_hull_meV_per_atom": 35, "magnetic_order": "none"}, "notes_on_the_results": {"notes": ["The remaining notes are on the crystal's structure and ground state.", "The crystal lies 35 meV per atom above another structure of this formula, one built by analogy with a form of Mg₂Rh₃Sn, in space group P-3m1."]}, "run_times": {"this_property": ["Our DFT code, r²SCAN single point with Bader charges (6 atoms, 972 k-points): 24 s on 4 vCPUs (AMD EPYC)."]}}